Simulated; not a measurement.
{"formula": "Sr3Pd3Cu2", "space_group": "Cmcm", "property": "optical response and colour of a metal", "method": {"name": "r²SCAN", "program": "dft", "known_error": "In our tests on 21 metals, its reflectance near 633 nm missed the measured one by 4 percentage points in the median, but by 19 to 28 in copper, TiN and AuAl₂, and in an earlier test by 38 in VN."}, "notes": ["The spectrum is that of independent particles, without local fields or spin–orbit coupling. The free electrons' damping isn't calculated, but taken as 0.1 eV. The transitions between bands are smeared by 0.1 eV, and their lifetimes, which would smooth peaks and dips, are left out.", "A reflectance is a flat surface's at normal incidence, and the colour is that of its mirror reflection in daylight. They and ε are means over polarisations. The film is free-standing and has that mean ε, and the sunlight is AM1.5G. The sphere is far smaller than the wavelength, and a value for a range is a mean over photon energy. The dip is the lowest clear local minimum from 390 to 750 nm, and its place is only rough.", "r²SCAN puts the filled d bands of Cu too high, so any transitions from them begin too low, in a true metal by some tenths of an eV.", "The lowest plasmon is taken as the first energy at which ε₁ rises through zero with an ε₂ under 2, or under 5 if that zero is sharp. The strongest peak of energy loss can lie far higher."], "values": {"unscreened_plasma_energy_of_free_electrons_eV": 3.17, "least_unscreened_plasma_energy_over_polarisations_eV": 2.67, "polarisation_of_plasmon_and_onset": "along c", "lowest_plasmon_eV": 7.11, "interband_onset_eV": null, "reflectance_percent": {"450 nm": 42, "550 nm": 46, "633 nm": 48, "650 nm": 49}, "permittivity_at_633_nm": {"ε1": -1.3, "ε2": 12}, "dip_in_reflectance": {"wavelength_nm": 400, "reflectance_percent": 40}, "interband_ε2": {"0.5 eV": 53, "0.75 eV": 34, "1 eV": 19, "1.25 eV": 18, "1.5 eV": 15, "2 eV": 12, "3 eV": 9.0, "5 eV": 4.0}, "plasmonic_quality_−ε1/ε2_at_633_nm": 0.11, "colour_CIELAB": {"L*": 73, "a*": 2, "b*": 4, "C*": 4}, "sunlight_absorbed_by_an_opaque_piece_percent": 48, "daylight_through_a_10_nm_film_percent": 38, "width_of_hyperbolic_range_eV": 0.0, "absorption_of_a_small_sphere_in_water_um2_per_um3": {"400 to 700 nm": 23, "700 to 1350 nm": 8.6}, "mean_interband_ε2_from_800_to_2500_nm": 26}, "structure": {"cell": {"a": 4.445, "b": 10.929, "c": 15.022}, "sites": [["Sr", "4c", 0, 0.1237, 0.25], ["Sr", "8f", 0, 0.4079, 0.1035], ["Pd", "4c", 0, 0.8197, 0.25], ["Pd", "8f", 0, 0.1201, 0.0394], ["Cu", "8f", 0, 0.2921, 0.5958]], "relaxed_in": "r²SCAN", "starting_structure": "a calculated one from the Alexandria database"}, "ground_state": {"method": "r²SCAN", "program": "dft", "energy_above_hull_meV_per_atom": 64, "magnetic_order": "none"}, "notes_on_the_results": {"notes": ["The free electrons' plasma energy is 3.17 eV (2.7 along a, 3.1 along b and 3.7 along c). The plasmon is given for light polarised along c, where the crystal conducts best. That polarisation's ε₁ first rises through zero at 3.07 eV, but with an ε₂ of 8.3 that is too damped to count as a plasmon. The lowest zero that is sharp, or has little loss, is the plasmon at 7.11 eV. By axis, the lowest plasmons are: 7.16 eV (a zero at 0.30 eV is too damped) along a, 7.28 eV (a zero at 2.35 eV is too damped) along b and 7.11 eV (a zero at 3.07 eV is too damped) along c.", "For light polarised along c, the ε₂ of the transitions between bands is already over 1 at 0.3 eV, the lowest energy that is looked at, so no onset is given. A clear window, in which it stays under 1 just above the plasmon, is looked for only where the plasmon lies under 5 eV.", "At 633 nm, depending on the polarisation, it reflects 47% along a, 45% along b and 51% along c, a contrast of 6 points.", "The absorption of a small sphere of it in water has no strong, clear peak between 0.5 and 5 eV, but rises to 122 μm² per μm³ by 5 eV. The sphere's plasmon needs ε₁ near −3.5 and a small ε₂.", "From 2.30 eV to 3.25 eV, ε₁ is negative for one polarisation and positive for another, and that is the widest of several such stretches. But to count as hyperbolic it has to be larger in size than ε₂ in both, and no such range is 0.05 eV wide. Within that stretch it comes nearest at 2.51 eV, where ε is 1.7 + 11i along a, 0.82 + 9.5i along b and −1.5 + 9.3i along c."]}, "run_times": {"this_property": ["r²SCAN single point with independent-particle optics (16 atoms, 160 k-points, 40-point k-mesh for the optics, 287 bands, k·p interpolation between the k-points): 8.2 min on 4 vCPUs (Intel Xeon)."]}}